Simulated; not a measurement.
{"formula": "YMg3Pd12", "space_group": "P4/mmm", "property": "optical response and colour of a metal", "method": {"name": "r²SCAN", "program": "dft", "known_error": "In our tests on 21 metals, its reflectance near 633 nm missed the measured one by 4 percentage points in the median, but by 19 to 28 in copper, TiN and AuAl₂, and in an earlier test by 38 in VN."}, "notes": ["The spectrum is that of independent particles, without local fields or spin–orbit coupling. The free electrons' damping isn't calculated, but taken as 0.1 eV. The transitions between bands are smeared by 0.1 eV, and their lifetimes, which would smooth peaks and dips, are left out.", "A reflectance is a flat surface's at normal incidence, and the colour is that of its mirror reflection in daylight. They and ε are means over polarisations. The film is free-standing and has that mean ε, and the sunlight is AM1.5G. The sphere is far smaller than the wavelength, and a value for a range is a mean over photon energy. The dip is the lowest clear local minimum from 390 to 750 nm, and its place is only rough.", "The lowest plasmon is taken as the first energy at which ε₁ rises through zero with an ε₂ under 2, or under 5 if that zero is sharp."], "values": {"unscreened_plasma_energy_of_free_electrons_eV": 4.37, "least_unscreened_plasma_energy_over_polarisations_eV": 3.89, "polarisation_of_plasmon_and_onset": "across c", "lowest_plasmon_eV": null, "interband_onset_eV": null, "reflectance_percent": {"450 nm": 58, "550 nm": 52, "633 nm": 52, "650 nm": 52}, "permittivity_at_633_nm": {"ε1": -0.83, "ε2": 17}, "dip_in_reflectance": {"wavelength_nm": 660, "reflectance_percent": 52}, "interband_ε2": {"0.5 eV": 80, "0.75 eV": 40, "1 eV": 23, "1.25 eV": 18, "1.5 eV": 17, "2 eV": 17, "3 eV": 12, "5 eV": 5.9}, "plasmonic_quality_−ε1/ε2_at_633_nm": 0.05, "colour_CIELAB": {"L*": 78, "a*": 1, "b*": -4, "C*": 4}, "sunlight_absorbed_by_an_opaque_piece_percent": 38, "daylight_through_a_10_nm_film_percent": 25, "width_of_hyperbolic_range_eV": 0.0, "absorption_of_a_small_sphere_in_water_um2_per_um3": {"400 to 700 nm": 17, "700 to 1350 nm": 6.7}, "mean_interband_ε2_from_800_to_2500_nm": 31}, "structure": {"cell": {"a": 4.006, "c": 15.666}, "sites": [["Y", "1a", 0, 0, 0], ["Mg", "1b", 0, 0, 0.5], ["Mg", "2g", 0, 0, 0.2566], ["Pd", "1c", 0.5, 0.5, 0], ["Pd", "1d", 0.5, 0.5, 0.5], ["Pd", "2h", 0.5, 0.5, 0.2565], ["Pd", "4i", 0, 0.5, 0.1342], ["Pd", "4i", 0, 0.5, 0.3785]], "relaxed_in": "r²SCAN", "starting_structure": "a calculated one from the Alexandria database"}, "ground_state": {"method": "r²SCAN", "program": "dft", "energy_above_hull_meV_per_atom": 15, "magnetic_order": "none"}, "notes_on_the_results": {"notes": ["The free electrons' plasma energy is 4.37 eV (4.6 across c and 3.9 along c). The plasmon is given for light polarised across c, where the crystal conducts best. That polarisation's ε₁ first rises through zero at 2.26 eV, but with an ε₂ of 16 that is too damped to count as a plasmon. That polarisation has no plasmon up to 24 eV.", "For light polarised across c, the ε₂ of the transitions between bands is already over 1 at 0.3 eV, the lowest energy that is looked at, so no onset is given.", "At 633 nm, depending on the polarisation, it reflects 51% across c and 55% along c, a contrast of 4 points.", "The absorption of a small sphere of it in water has no strong, clear peak between 0.5 and 5 eV, but rises to 89 μm² per μm³ by 5 eV. The sphere's plasmon needs ε₁ near −3.5 and a small ε₂.", "From 2.27 eV to 2.40 eV, ε₁ is negative for one polarisation and positive for another. But to count as hyperbolic it has to be larger in size than ε₂ in both, and no such range is 0.05 eV wide. Within that stretch it comes nearest at 2.36 eV, where ε is 0.60 + 18i across c and −3.6 + 17i along c."]}, "run_times": {"this_property": ["r²SCAN single point with independent-particle optics (16 atoms, 256 k-points, 128-point k-mesh for the optics, 272 bands, k·p interpolation between the k-points): 3.3 min on 4 vCPUs (AMD EPYC)."]}}